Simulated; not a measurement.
{"formula": "Ba4SrIn5Sn", "space_group": "P-6m2", "property": "optical response and colour of a metal", "method": {"name": "r²SCAN", "program": "dft", "known_error": "In our tests on 21 metals, its reflectance near 633 nm missed the measured one by 4 percentage points in the median, but by 19 to 28 in copper, TiN and AuAl₂, and in an earlier test by 38 in VN."}, "notes": ["The spectrum is that of independent particles, without local fields or spin–orbit coupling. The free electrons' damping isn't calculated, but taken as 0.1 eV. The transitions between bands are smeared by 0.1 eV, and their lifetimes, which would smooth peaks and dips, are left out.", "A reflectance is a flat surface's at normal incidence, and the colour is that of its mirror reflection in daylight. They and ε are means over polarisations. The film is free-standing and has that mean ε, and the sunlight is AM1.5G. The sphere is far smaller than the wavelength, and a value for a range is a mean over photon energy. The dip is the lowest clear local minimum from 390 to 750 nm, and its place is only rough.", "The lowest plasmon is taken as the first energy at which ε₁ rises through zero with an ε₂ under 2, or under 5 if that zero is sharp. The strongest peak of energy loss can lie far higher. Over 8 eV ε₁ often grazes zero, so the plasmon can be many eV wide, and another zero could have counted. Its energy hasn't been tested against measurement."], "values": {"unscreened_plasma_energy_of_free_electrons_eV": 1.93, "least_unscreened_plasma_energy_over_polarisations_eV": 1.59, "polarisation_of_plasmon_and_onset": "across c", "lowest_plasmon_eV": 9.71, "interband_onset_eV": null, "reflectance_percent": {"450 nm": 50, "550 nm": 53, "633 nm": 56, "650 nm": 56}, "permittivity_at_633_nm": {"ε1": -1.7, "ε2": 22}, "dip_in_reflectance": {"wavelength_nm": 460, "reflectance_percent": 49}, "interband_ε2": {"0.5 eV": 19, "0.75 eV": 18, "1 eV": 33, "1.25 eV": 32, "1.5 eV": 24, "2 eV": 21, "3 eV": 13, "5 eV": 4.2}, "plasmonic_quality_−ε1/ε2_at_633_nm": 0.08, "colour_CIELAB": {"L*": 78, "a*": 2, "b*": 3, "C*": 3}, "sunlight_absorbed_by_an_opaque_piece_percent": 46, "daylight_through_a_10_nm_film_percent": 26, "width_of_hyperbolic_range_eV": 0.0, "absorption_of_a_small_sphere_in_water_um2_per_um3": {"400 to 700 nm": 17, "700 to 1350 nm": 4.5}, "mean_interband_ε2_from_800_to_2500_nm": 25}, "structure": {"cell": {"a": 6.294, "c": 11.375}, "sites": [["Ba", "2g", 0, 0, 0.3225], ["Ba", "2h", "1/3", "2/3", 0.1959], ["Sr", "1e", "2/3", "1/3", 0], ["In", "2i", "2/3", "1/3", 0.2982], ["In", "3k", 0.4917, 0.5083, 0.5], ["Sn", "1a", 0, 0, 0]], "relaxed_in": "r²SCAN", "starting_structure": "a calculated one from the Open Quantum Materials Database"}, "ground_state": {"method": "r²SCAN", "program": "dft", "energy_above_hull_meV_per_atom": 50, "magnetic_order": "none"}, "notes_on_the_results": {"notes": ["The free electrons' plasma energy is 1.93 eV (2.1 across c and 1.6 along c). The plasmon is given for light polarised across c, where the crystal conducts best. That polarisation's ε₁ first rises through zero at 0.32 eV, but with an ε₂ of 37 that is too damped to count as a plasmon. The lowest zero that is sharp, or has little loss, is the plasmon at 9.71 eV.", "Up to 8 eV, the mean ε₂ of the transitions between bands has a local peak of 32 at 1.1 eV. For light polarised across c, the ε₂ of the transitions between bands is already over 1 at 0.3 eV, the lowest energy that is looked at, so no onset is given. A clear window, in which it stays under 1 just above the plasmon, is looked for only where the plasmon lies under 5 eV.", "At 633 nm, depending on the polarisation, it reflects 58% across c and 54% along c, a contrast of 3 points by the unrounded values.", "The absorption of a small sphere of it in water has no strong, clear peak between 0.5 and 5 eV, but rises to 138 μm² per μm³ by 5 eV. The sphere's plasmon needs ε₁ near −3.5 and a small ε₂.", "From 2.08 eV to 2.78 eV, ε₁ is negative for one polarisation and positive for another. But to count as hyperbolic it has to be larger in size than ε₂ in both, and no such range is 0.05 eV wide. Within that stretch it comes nearest at 2.52 eV, where ε is −3.0 + 14i across c and 2.0 + 14i along c."]}, "run_times": {"this_property": ["r²SCAN single point with independent-particle optics (11 atoms, 196 k-points, 194 bands, k·p interpolation between the k-points): 2.5 min on 4 vCPUs (AMD EPYC)."]}}